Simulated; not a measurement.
{"formula": "La6AgSn", "space_group": "I4/mmm", "property": "orbital make-up of the electronic states", "method": {"name": "r²SCAN, with Löwdin's projections of the states", "program": "our DFT code", "known_error": "In our tests on 61 crystals, our DFT code and VASP agreed within 0.05 eV on a centre and 1 point on a share nine times in ten, but another choice of orbitals often changes a share by 10 to 60% of itself, and typically moves a centre by 0.1 eV, or by 0.3 for an early metal's d and 0.7 for a metal's p."}, "notes": ["Our DFT code projects the states on free atoms' orbitals, made orthogonal by Löwdin's method, and our own script averages over energy, so counts and shares are approximate.", "A shell's centre is the mean energy of the middle 80% of its filled states, over all its element's atoms, and its marks are the means around their 10% and 90% points. Its count includes its share of the bonds, so a formally empty shell has one too.", "Energies are from the Fermi level, and states are counted down to −12 eV, or −17 for La 5d, Sn 5s and Sn 5p. A shell may have gaps between its marks, so its centre is a mean and needn't be a level. Weight in a distant band can pull a mark far out, and the centre too.", "Densities of states are of both spins, and are converged to about 5%, except beside narrow peaks and in dips. Those at the Fermi level are averaged over about 0.1 eV, so beside a steep edge they take in its tail.", "The rest of the states lies in shells that aren't named, such as most elements' outer s, or in no orbital, as between the atoms. Most metals' empty p shells aren't projected on, so their neighbours' counts and shares take in part of that weight.", "The d shell of La is wide enough to take in part of the neighbours' states, so its weight in the filled states and at the Fermi level can be too high.", "The f shell of La is empty in the free atom, so its count is mixed in from other states, and its weight in the filled states and at the Fermi level depends much on the projection.", "These states are calculated without spin–orbit coupling, which would split Sn 5p."], "values": {"filled_shells": {"La 5d": {"electrons_per_atom": 2.3, "centre_eV": -1.09, "lower_mark_eV": -3.3, "upper_mark_eV": -0.2}, "La 4f": {"electrons_per_atom": 0.1, "centre_eV": -0.81, "lower_mark_eV": -2.7, "upper_mark_eV": -0.1}, "Ag 4d": {"electrons_per_atom": 9.8, "centre_eV": -4.81, "lower_mark_eV": -4.9, "upper_mark_eV": -4.7}, "Sn 5s": {"electrons_per_atom": 1.3, "centre_eV": -7.31, "lower_mark_eV": -7.5, "upper_mark_eV": -6.5}, "Sn 5p": {"electrons_per_atom": 2.7, "centre_eV": -2.04, "lower_mark_eV": -3.0, "upper_mark_eV": -0.9}}, "states_at_the_fermi_level_per_eV_per_atom": 0.76, "mean_states_per_eV_per_atom_in_ranges_from_the_fermi_level": {"−1.5 to 0 eV": 1.06, "−0.3 to 0 eV": 1.04, "0 to 0.3 eV": 0.76, "0 to 1.5 eV": 1.49}, "shares_at_the_fermi_level_percent": {"La 5d": 77, "La 4f": 7, "Sn 5p": 5, "Ag 4d": 1, "the rest": 10}, "states_at_the_fermi_level_per_eV_per_atom_of_its_element": {"La 5d": 0.78, "La 4f": 0.075, "Ag 4d": 0.039, "Sn 5s": 0.021, "Sn 5p": 0.3}}, "structure": {"cell": {"a": 5.7, "c": 16.062}, "sites": [["La", "4e", 0, 0, 0.275], ["La", "8g", 0, 0.5, 0.11], ["Ag", "2a", 0, 0, 0], ["Sn", "2b", 0, 0, 0.5]], "relaxed_in": "r²SCAN", "starting_structure": "a calculated one from the Alexandria database"}, "ground_state": {"method": "r²SCAN", "program": "our DFT code", "energy_above_hull_meV_per_atom": 60, "magnetic_order": "none"}, "notes_on_the_results": {"notes": ["Within 1.5 eV of the Fermi level the density of states, per eV and atom and averaged over about 0.1 eV, is highest (2.47) at the upper end of that range. Within 1.5 eV of the Fermi level it is lowest (0.68) at the lower end of that range."]}, "run_times": {"this_property": ["Our DFT code, r²SCAN single point with density of states (8 atoms, 7×7×7 k-mesh, 12×12×12 k-mesh for the density of states): 20 s on 16 vCPUs (AMD EPYC)."]}}